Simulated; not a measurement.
{"formula": "Ti2Ni2InBi", "space_group": "I-42d", "property": "second-order optical susceptibility", "method": {"name": "r²SCAN perturbation theory to third order, for the electrons at low frequency with the ions held", "program": "The DFT code, with our own scripts for the figures over directions", "known_error": "The error of these figures isn't known, since our tests against measurement counted no such run."}, "notes": ["The response has local fields but no excitons, and keeps r²SCAN's own gap, which is about 0.5 eV on its k-mesh, though a mesh can miss the band edges.", "A direction in square brackets is a lattice vector's.", "If spin–orbit coupling, which this response leaves out, makes the real gap narrower than r²SCAN's is without it, the electrons' response is probably larger, and if it closes or inverts the gap these values don't hold.", "The remaining notes are on the crystal's structure and ground state.", "Without spin–orbit coupling, the gap in r²SCAN of a compound of Pb, Bi or Po can be far wider than the real one, as it is in PbTe and Bi₂Te₃."], "caution": "Some of these results are doubtful; see the notes after them.", "structure": {"cell": {"a": 5.971, "c": 11.973}, "sites": [["Ti", "8c", 0, 0, 0.2436], ["Ni", "8d", 0.2489, 0.25, 0.125], ["In", "4a", 0, 0, 0], ["Bi", "4b", 0, 0, 0.5]], "relaxed_in": "r²SCAN", "starting_structure": "a calculated one from the Open Quantum Materials Database"}, "values": {"powder_d_pm_per_V": null, "largest_d_with_pump_and_harmonic_polarised_alike_pm_per_V": null}, "ground_state": {"method": "r²SCAN", "program": "dft", "energy_above_hull_meV_per_atom": 0, "magnetic_order": "none"}, "notes_on_the_results": {"notes": ["This run failed a check, so its figures are only in these notes, as calculated, and aren't given as values. In r²SCAN the least direct gap is only 0.47 eV, under our limit of 0.7 eV, below which a response of third order depends strongly on the gap, and may not be converged.", "d = χ⁽²⁾/2 in pm/V, with x, y and z along a, b and c: d₁₄ = +156, and symmetry gives the rest.", "Kurtz and Perry's root mean square over orientations, as for a powder, is 132 pm/V. With the pump and its harmonic polarised alike, d reaches 180 pm/V, along [221].", "The electrons' refractive index at low frequency is 4.884 for light polarised across c and 4.894 along it. Miller's ratio, the powder's d over the cube of the mean susceptibility of 22.9, is 0.011 pm/V. The run bounds its own numerical error at 0.46 pm/V in an entry of d."]}, "run_times": {"this_property": ["r²SCAN DFPT Raman tensors and χ⁽²⁾ with their ground state (12 atoms, 4×4×4 k-mesh, 7×7×7 k-mesh for the density and further k-points of its own for the field's response): 8.7 min on 16 vCPUs (Intel Xeon)."]}}